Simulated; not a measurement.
{"formula": "La2O3", "space_group": "P-3m1", "property": "vacancy", "of": {"defect": "O vacancy", "site": ["O", "1a", 0, 0, 0], "charge": 0}, "method": {"name": "r²SCAN supercell, relaxed in a fixed cell", "program": "dft", "known_error": "In 25 pure metals the vacancy's energy was 0.3 eV from the measured one on average and up to 1.1 eV off, and O's in twelve oxides 0.8 eV and up to 1.9; no alloy or metallic compound was checked, and of magnetic compounds only two oxides, whose O vacancies were 0.3 and 0.9 eV too high."}, "notes": ["It is in a supercell of 60 atoms that repeats every 10.0 Å.", "In the compound the chemical potential of O is at most its element's, and wherever it is lower, the vacancy costs less by as much.", "Only the neutral defect was calculated, though in a crystal with a gap a charged one may cost less.", "An element's sites are numbered in the order in which the structure lists them.", "The remaining notes are on the crystal's structure and ground state.", "The gap in r²SCAN is typically 20 to 30% too narrow, by our tests."], "structure": {"cell": {"a": 3.935, "c": 6.126}, "sites": [["La", "2d", "1/3", "2/3", 0.2461], ["O", "1a", 0, 0, 0], ["O", "2d", "1/3", "2/3", 0.6461]], "relaxed_in": "r²SCAN", "starting_structure": "a calculated one from the Materials Project"}, "values": {"formation_energy_with_its_atom_put_in_its_element_eV": 6.6, "the_same_with_no_atom_moved_eV": 6.77, "element_as": "O₂ molecules", "change_of_net_moment_muB": 0.0}, "ground_state": {"method": "r²SCAN", "program": "dft", "energy_above_hull_meV_per_atom": 0, "magnetic_order": "none"}, "notes_on_the_results": {"notes": ["Of the sites that DFT relaxed, the cheapest is O1.", "Relaxing moves the nearest atoms: 6 La by 0.06 Å outwards on average; 6 O by 0.02 Å inwards on average.", "The crystal's gap in r²SCAN is 4.23 eV, and the vacancy leaves 2.0 electrons in it, about 3.4 eV above the valence band.", "A learned potential (PET-OMat) gave DFT its first guesses. It also pushed the atoms around this vacancy to look for other minima, and the lowest that it reached in that way led DFT to the same energy as another starting structure. Also relaxed: O2, 0.31 eV higher (its largest move is La's 0.09 Å and its highest filled level lies about 3.5 eV above the valence band)."]}, "run_times": {"this_property": ["The learned potential PET-OMat, relaxations of a supercell with a vacancy (59 atoms, 2 defect positions): 34 s on 16 vCPUs (Intel Xeon).", "r²SCAN relaxation in a fixed cell, 4 runs (9 k-points): from 52 s (59 atoms, 6 steps) to 8.5 min (59 atoms, 9 steps) on 16 vCPUs, summing to 13 min.", "r²SCAN single point, 7 runs (59 atoms): from 20 s (3×3×3 k-mesh) to 2.4 min (9 k-points, spin-polarised) on 16 vCPUs, summing to 8.1 min.", "r²SCAN single point, 4 runs: from 1 s (5 atoms, 108 k-points) to 35 s (59 atoms, 9 k-points) on 4 vCPUs (AMD EPYC), summing to 57 s.", "Together these used 5.9 vCPU-hours.", "Its runs, timed or not, include those on the perfect crystal, but not any shared ones behind its element's energy."]}}